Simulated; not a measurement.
{"formula": "WPd2Ag", "space_group": "P4/mmm", "property": "orbital make-up of the electronic states", "method": {"name": "r²SCAN, with Löwdin's projections of the states", "program": "our DFT code", "known_error": "In our tests on 61 crystals, our DFT code and VASP agreed within 0.05 eV on a centre and 1 point on a share nine times in ten, but another choice of orbitals often changes a share by 10 to 60% of itself, and typically moves a centre by 0.1 eV, or by 0.3 for an early metal's d and 0.7 for a metal's p."}, "notes": ["Our DFT code projects the states on free atoms' orbitals, made orthogonal by Löwdin's method, and our own script averages over energy, so counts and shares are approximate.", "A shell's centre is the mean energy of the middle 80% of its filled states, over all its element's atoms, and its marks are the means around their 10% and 90% points. Its count includes its share of the bonds, so a formally empty shell has one too.", "Energies are from the Fermi level, and states are counted down to −12 eV, or −17 for W 5d. A shell may have gaps between its marks, so its centre is a mean and needn't be a level. Weight in a distant band can pull a mark far out, and the centre too.", "Densities of states are of both spins, and are converged to about 5%, except beside narrow peaks and in dips. Those at the Fermi level are averaged over about 0.1 eV, so beside a steep edge they take in its tail.", "The rest of the states lies in shells that aren't named, such as most elements' outer s, or in no orbital, as between the atoms. Most metals' empty p shells aren't projected on, so their neighbours' counts and shares take in part of that weight.", "These states are calculated without spin–orbit coupling, which would split W 5d."], "values": {"filled_shells": {"W 5d": {"electrons_per_atom": 4.9, "centre_eV": -2.97, "lower_mark_eV": -5.6, "upper_mark_eV": -0.5}, "Pd 4d": {"electrons_per_atom": 9.2, "centre_eV": -3.42, "lower_mark_eV": -5.5, "upper_mark_eV": -1.5}, "Ag 4d": {"electrons_per_atom": 9.8, "centre_eV": -4.48, "lower_mark_eV": -5.8, "upper_mark_eV": -2.7}}, "states_at_the_fermi_level_per_eV_per_atom": 0.47, "mean_states_per_eV_per_atom_in_ranges_from_the_fermi_level": {"−1.5 to 0 eV": 0.68, "−0.3 to 0 eV": 0.49, "0 to 0.3 eV": 0.47, "0 to 1.5 eV": 0.5}, "shares_at_the_fermi_level_percent": {"W 5d": 47, "Pd 4d": 26, "Ag 4d": 4, "the rest": 24}, "states_at_the_fermi_level_per_eV_per_atom_of_its_element": {"W 5d": 0.87, "Pd 4d": 0.24, "Ag 4d": 0.066}}, "structure": {"cell": {"a": 2.789, "c": 7.991}, "sites": [["W", "1a", 0, 0, 0], ["Pd", "2h", 0.5, 0.5, 0.2367], ["Ag", "1b", 0, 0, 0.5]], "relaxed_in": "r²SCAN", "starting_structure": "a calculated one from the Alexandria database"}, "ground_state": {"method": "r²SCAN", "program": "our DFT code", "energy_above_hull_meV_per_atom": 59, "magnetic_order": "none"}, "notes_on_the_results": {"notes": ["Within 1.5 eV of the Fermi level the density of states, per eV and atom and averaged over about 0.1 eV, is highest (0.88) at −0.60 eV. Within 1.5 eV of the Fermi level it is lowest (0.41) at +1.30 eV."]}, "run_times": {"this_property": ["Our DFT code, r²SCAN single point with density of states (4 atoms, 845 k-points, 4,761-point k-mesh for the density of states): 19 s on 4 vCPUs (AMD EPYC)."]}}